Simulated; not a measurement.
{"formula": "W6Mo", "space_group": "R-3", "property": "plasma frequency and Fermi velocity", "method": {"name": "r²SCAN", "program": "The DFT code and BoltzTraP2 26.3.1", "known_error": "In our tests on 28 metals, its plasma frequencies missed the measured ones by 13% in the median and were mostly too high, most of all in the magnets Fe and FeSn, at 1.7 and 2.6 times the measured."}, "notes": ["The sums over the Fermi surface are at 300 K, without spin–orbit coupling. The plasma frequency is Drude's, unscreened. All electrons are taken to have one mean free path λ, which isn't calculated. Correlations that make electrons heavier are left out."], "caution": "Some of these results are doubtful; see the notes after them.", "structure": {"cell": {"a": 11.846, "c": 2.743}, "sites": [["W", "18f", 0.0476, 0.2381, 0.6677], ["Mo", "3a", 0, 0, 0]], "relaxed_in": "r²SCAN", "starting_structure": "a calculated one from the Alexandria database"}, "values": {"plasma_frequency_eV": 7.01, "rms_fermi_velocity_1e5_m_per_s": 8.63, "resistivity_times_mean_free_path_1e-16_ohm_m2": 9.1, "lowest_plasma_frequency_eV": 6.89, "highest_plasma_frequency_eV": 7.23, "resistivity_times_mean_free_path_along_best_axis_1e-16_ohm_m2": 8.64, "resistivity_times_mean_free_path_along_worst_axis_1e-16_ohm_m2": 9.34}, "ground_state": {"method": "r²SCAN", "program": "dft", "energy_above_hull_meV_per_atom": 4, "magnetic_order": "none"}, "notes_on_the_results": {"notes": ["The plasma frequency is 6.89 eV in the ab plane and 7.23 along c, with a root mean square of 7.01.", "The resistivity times λ is 9.34 × 10⁻¹⁶ Ω m² in the ab plane and 8.64 along c, with a harmonic mean of 9.10.", "A check of the slopes at some points suggests that the interpolation makes the plasma frequency about 4% too low."]}, "run_times": {"this_property": ["r²SCAN single point with band energies (7 atoms, 500 k-points, bands at 122 k-points): 11 s on 4 vCPUs (AMD EPYC).", "r²SCAN single point with band energies, 14 runs (7 atoms, 500 k-points): from 7 s (bands at 320 k-points) to 20 s (bands at 1,374 k-points) on 16 vCPUs (AMD EPYC), summing to 2.8 min.", "BoltzTraP2, band interpolation and Boltzmann transport, 4 runs (7 atoms, 7 bands): from 9 s (382 irreducible k-points) to 47 s (2,965 irreducible k-points) on 4 vCPUs (AMD EPYC), summing to 77 s.", "BoltzTraP2, band interpolation and Boltzmann transport (7 atoms, 7 bands, 8,246 irreducible k-points): 3.1 min on 32 vCPUs (AMD EPYC).", "Together these used 2.5 vCPU-hours."]}}